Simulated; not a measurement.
{"formula": "Lu3Cu3Ga8", "space_group": "Immm", "property": "Bader charges", "method": {"name": "r²SCAN, with Bader's analysis of the density", "program": "our DFT code", "known_error": "In our tests on over 100 crystals, our DFT code's and VASP's mean charges of an element differed by 0.01 e in the median, and by about 0.3 e at most, in perchlorates, where our DFT code's match a calculation with all the electrons."}, "notes": ["Sites are numbered by element in the order of the structure's list, and are given only where an element's atoms differ by 0.05 e or more.", "A Bader charge is not an oxidation state: in a salt it's usually smaller, and in an alloy it also counts how the atoms share the space.", "Our own script averages the atoms' charges, and gives any maximum of the density on a bond between two like atoms of a non-metal or metalloid to those atoms.", "Electrons between the atoms, as in an electride, count as an atom's unless the density has a maximum there."], "values": {"mean_charges_e": {"Lu": 1.56, "Cu": -0.34, "Ga": -0.46}, "charges_of_unlike_sites_e": {"Lu1": 1.51, "Lu2": 1.58, "Ga1": -0.35, "Ga2": -0.56}, "mean_basin_volumes_Å3": {"Lu": 15.2, "Cu": 14.4, "Ga": 18.0}}, "structure": {"cell": {"a": 4.152, "b": 9.309, "c": 12.066}, "sites": [["Lu", "2a", 0, 0, 0], ["Lu", "4i", 0, 0, 0.3024], ["Cu", "2d", 0.5, 0, 0.5], ["Cu", "4h", 0, 0.1851, 0.5], ["Ga", "8l", 0, 0.2903, 0.1304], ["Ga", "8l", 0, 0.3654, 0.3463]], "relaxed_in": "r²SCAN", "starting_structure": "a calculated one from the Materials Project"}, "ground_state": {"method": "r²SCAN", "program": "our DFT code", "energy_above_hull_meV_per_atom": 1, "magnetic_order": "none"}, "run_times": {"this_property": ["Our DFT code, r²SCAN single point with Bader charges (14 atoms, 400 k-points): 29 s on 16 vCPUs (AMD EPYC)."]}}